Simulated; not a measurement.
{"property": "hyperfine couplings of a paramagnetic defect, as ESR and ENDOR would see them", "host": "bixbyite Y₂O₃", "formula": "Y2O3", "defect": "Sn on a site of Y", "symbol": "Sn_Y", "charge": 0, "spin_S": "1/2", "lies_on": "site 1 of Y's 2 kinds (6 O at a mean 2.28 Å in the crystal)", "method": "Every coupling is calculated by DFT, and not measured, in the plane-wave PAW program VASP 6.6.1 (a patched build), with the tensors as in Szász, Hornos, Marsman and Gali (Phys. Rev. B 88, 075202). Each is under its method's name: the screened hybrid HSE06; DD-PBE0, an unscreened hybrid with a share of 1/ε∞ = 0.267 of exact exchange (with ε∞ from r²SCAN in our DFT code); the meta-GGA r²SCAN; or the GGA PBEsol. With less exact exchange a trapped carrier tends to spread further. The cell has 160 sites, on r²SCAN's lattice from our DFT code, with the Γ point alone, a cutoff of 400 eV and the PAW files O, Sn_d_GW and Y_sv. The starting structure and the spin came from an earlier search over sites, shapes and spins, in r²SCAN and HSE06 in our DFT code. HSE06 relaxed it at that spin, aiming at forces under 0.05 eV/Å. Each method was then made self-consistent at that one structure and spin, from HSE06's orbitals. The contact term includes VASP's perturbative term for the core's polarisation at O, which VASP finds with a GGA's potential in every method. It leaves out the frozen core's polarisation at Sn and Y. The calculation is scalar-relativistic, with no spin–orbit coupling, and so has no g shift and no orbital term. It has no vibrations either. Nuclear spins, moments and abundances are from EasySpin's table, after Stone (IAEA INDC(NDS)-0658 and 0650).", "lab_check": "For nuclei other than transition-metal guests' own, the method passed its check against 73 measured couplings of 45 centres: HSE06's median error in a coupling's size was 7%, with 65 within 30%. DD-PBE0's was 7%, r²SCAN's 10% and PBEsol's 19%. HSE06's median error in 16 measured quadrupole couplings' sizes was 8%, and 58 of 71 centres had the point group of their source's model. Signs weren't checked, and many of the measured values were read from abstracts or from others' tables. Another 8 measured centres have no finished calculation.", "known_error": "In tests in HSE06 on a few centres, the largest coupling of the atom with the most spin changed by up to 7% in a cell twice as large (5 centres, in SiC, AlN, Si₃N₄ and HfO₂), by up to 3% with a higher cutoff and finer grids (9 centres), and by under 1% when relaxed further (10). In the first two of those tests, weaker couplings changed by up to 11% and 6%. All of those were at the Γ point. For five more centres in smaller cells of InGaZnO₄, In₂O₃ and ZnO, three of them at a mean-value point, the higher cutoff and finer grids changed none by over 4%. In narrower gaps the spin reaches further, and the errors are larger: for Se⁺ in Si, in PBEsol, 512 sites on a mesh changed the nearest Si's coupling by about 20%, and a weaker one by over a factor of two. Each PAW file was tested on a few small radicals or free ions, against all-electron X2C in PySCF in the same functional, with the coupling's operator by our own code. Each isotope below has VASP's error in a for the worst test with s-like spin, and for the worst with pure p or d spin, whose a comes from polarisation alone, where there was such a test. Those errors are percentages of the all-electron HSE06 value, and a positive one lies on the side away from zero. With p or d spin, much of r²SCAN's and PBEsol's difference from HSE06 in a is this error in the core's treatment, so b and the atoms' spins compare the functionals more fairly. The field gradients weren't tested in that way. Quadrupole couplings of B, Zn, Ga, Ge and In may be somewhat off. Searching 47 defects again, with three times the random moves, found a state that was over 0.1 eV lower at 5 of their 154 stable charges (3%), all in oxides.", "definitions": "Couplings are for H = S·A·I, with the state's whole spin S, and include the sign of the isotope's magnetic moment. The isotropic part a is the contact term. The axial part b is half of the dipolar principal value of largest size, so an axial tensor has a + 2b along its axis and a − b across it. At g = 2, 28.0 MHz splits a line by 1 mT. Vzz is the electric field gradient's principal value of largest size, and η is |Vxx − Vyy|/|Vzz|. In the methods other than HSE06, b and Vzz are from the principal values whose axes lie nearest to HSE06's. An atom's spin is the net spin, in electrons, of all the space that is nearer to it than to any other atom, so a vacancy's is shared among its neighbours. The parts by angular momentum are those within its PAW sphere, which misses much of a diffuse orbital and can take in some of a neighbour's. Places are in Å from the defect's middle. They and the axes are in the Cartesian frame of the primitive cell below. A small v is a vacancy.", "notes": ["In the search this charge was never the lowest, at any Fermi level in the gap, so it would be seen only out of equilibrium, as after light or irradiation."], "structure_in_HSE06": {"in_words": "One Sn lies on a 6-fold site of Y, with 6 O at 2.27 to 2.28 Å.", "atoms_as_element_x_y_z_spin": ["Sn 0.00 0.00 0.00 0.35", "O -1.37 1.03 -1.49 0.08", "O 1.04 -1.49 -1.37 0.08", "O 1.49 1.37 -1.04 0.08", "O -1.04 1.49 1.38 0.08", "O -1.49 -1.38 1.04 0.08", "O 1.37 -1.04 1.49 0.08"]}, "spin_on_all_atoms_by_element": {"HSE06": {"O": 0.58, "Sn": 0.35, "Y": 0.07}, "DD-PBE0": {"O": 0.58, "Sn": 0.35, "Y": 0.07}, "r²SCAN": {"O": 0.58, "Sn": 0.33, "Y": 0.09}, "PBEsol": {"O": 0.6, "Sn": 0.3, "Y": 0.11}}, "isotopes": {"¹¹⁹Sn": {"I": "1/2", "γ/2π_MHz/T": -15.966, "natural_abundance_percent": 8.59, "tests_on_radicals": {"with s-like spin": {"all_electron_a_in_HSE06_MHz": -4108, "VASP's_error_percent": {"HSE06": -2, "r²SCAN": -3, "PBEsol": 4}}, "with pure p spin": {"all_electron_a_in_HSE06_MHz": -1134, "VASP's_error_percent": {"HSE06": -9, "r²SCAN": -22, "PBEsol": 8}}, "VASP's_error_in_b_in_HSE06_percent": 0}}, "¹⁷O": {"I": "5/2", "γ/2π_MHz/T": -5.774, "Q_barn": -0.0256, "natural_abundance_percent": 0.038, "tests_on_radicals": {"with s-like spin": {"all_electron_a_in_HSE06_MHz": -275, "VASP's_error_percent": {"HSE06": 3, "r²SCAN": 15, "PBEsol": 6}}, "with pure p spin": {"all_electron_a_in_HSE06_MHz": -58.8, "VASP's_error_percent": {"HSE06": 5, "r²SCAN": 69, "PBEsol": 19}}, "VASP's_error_in_b_in_HSE06_percent": 2}}, "⁸⁹Y": {"I": "1/2", "γ/2π_MHz/T": -2.095, "natural_abundance_percent": 100.0, "tests_on_radicals": {"with pure d spin": "none", "with s-like spin": {"all_electron_a_in_HSE06_MHz": -782, "VASP's_error_percent": {"HSE06": 3, "r²SCAN": 4, "PBEsol": 3}}, "VASP's_error_in_b_in_HSE06_percent": 8}}}, "about_the_shells": "No symmetry was imposed on the runs. The approximate point group has those of the crystal's operations that keep the nearby atoms within 0.07 Å (0.2 Å in a flexible network, if its bonds match), and the main spins and their couplings within 15%, in HSE06 or on a mesh if one was run. Spins and tensors are averaged over it, since the supercell and its k-point often have less symmetry than the defect. Where they split like nuclei by more than that, the group found is too low. A shell is the nuclei of one element that lie about as far from the defect's middle and whose principal values match within about 5% of the largest, by symmetry or by chance. Its values are their mean, and its place, neighbours and axis are those of one of them. Only the defect's own atoms, those with the most spin and the most strongly coupled are given, and none that lies nearly as close to the defect's image in the next cell. The values are for one frozen structure, whose spin can be gathered on fewer atoms than ESR finds. A real centre that hops or tunnels between like distortions shows their average, and one on another of the host's sites may differ.", "approximate_point_group": "S6", "shells": [{"nucleus": "¹¹⁹Sn", "count": 1, "role": "the defect's own and the one with the most spin in HSE06", "place_Å": "0.00 0.00 0.00", "neighbours": "6 O at 2.27 to 2.28 Å", "spin_on_each_atom": {"HSE06": 0.347, "DD-PBE0": 0.348, "r²SCAN": 0.331, "PBEsol": 0.296}, "spin_in_its_sphere_in_HSE06": {"s": 0.487, "p": -0.005}, "isotropic_a_MHz": {"HSE06": -23366, "DD-PBE0": -23651, "r²SCAN": -23794, "PBEsol": -19996}, "axial_b_MHz": {"HSE06": -7.76, "DD-PBE0": -7.97, "r²SCAN": -8.46, "PBEsol": -5.29}, "principal_values_in_HSE06_MHz": [-23381, -23358, -23358]}, {"nucleus": "¹⁷O", "count": 6, "place_Å": "1.04 -1.49 -1.37", "from_the_nearest_atom_with_the_most_spin_Å": 2.27, "neighbours": "3 Y at 2.26 to 2.33 Å and 1 Sn at 2.27 Å", "spin_on_each_atom": {"HSE06": 0.085, "DD-PBE0": 0.085, "r²SCAN": 0.082, "PBEsol": 0.082}, "spin_in_its_sphere_in_HSE06": {"s": 0.009, "p": 0.056}, "isotropic_a_MHz": {"HSE06": -74.1, "DD-PBE0": -75.2, "r²SCAN": -74.3, "PBEsol": -62.2}, "core's_part_of_a_in_HSE06_MHz": 8.19, "axial_b_MHz": {"HSE06": -11.3, "DD-PBE0": -11.4, "r²SCAN": -10.6, "PBEsol": -9.93}, "principal_values_in_HSE06_MHz": [-96.6, -62.9, -62.7], "axis_of_b_in_HSE06": "0.58 -0.57 -0.58", "quadrupole_coupling_eQVzz/h_MHz": {"HSE06": -3.09, "DD-PBE0": -3.09, "r²SCAN": -3.17, "PBEsol": -3.11}, "η_in_HSE06": 0.14}, {"nucleus": "⁸⁹Y", "count": 6, "place_Å": "-3.00 -0.01 -2.65", "from_the_nearest_atom_with_the_most_spin_Å": 4.0, "neighbours": "6 O at 2.25 to 2.33 Å", "spin_on_each_atom": {"HSE06": 0.004, "DD-PBE0": 0.004, "r²SCAN": 0.004, "PBEsol": 0.005}, "spin_in_its_sphere_in_HSE06": {"s": 0.001, "p": 0.001, "d": 0.002}, "isotropic_a_MHz": {"HSE06": -3.38, "DD-PBE0": -3.36, "r²SCAN": -3.55, "PBEsol": -4.17}, "axial_b_MHz": {"HSE06": -0.28, "DD-PBE0": -0.28, "r²SCAN": -0.3, "PBEsol": -0.3}, "principal_values_in_HSE06_MHz": [-3.94, -3.13, -3.08], "axis_of_b_in_HSE06": "0.67 0.73 0.14"}, {"nucleus": "⁸⁹Y", "count": 6, "place_Å": "2.30 0.00 -2.65", "from_the_nearest_atom_with_the_most_spin_Å": 3.51, "neighbours": "6 O at 2.25 to 2.33 Å", "spin_on_each_atom": {"HSE06": 0.007, "DD-PBE0": 0.007, "r²SCAN": 0.008, "PBEsol": 0.009}, "spin_in_its_sphere_in_HSE06": {"s": 0.001, "d": 0.006}, "isotropic_a_MHz": {"HSE06": -2.68, "DD-PBE0": -2.7, "r²SCAN": -2.73, "PBEsol": -3.53}, "axial_b_MHz": {"HSE06": -0.11, "DD-PBE0": -0.1, "r²SCAN": -0.11, "PBEsol": -0.1}, "principal_values_in_HSE06_MHz": [-2.9, -2.64, -2.51], "axis_of_b_in_HSE06": "-0.15 0.33 0.93"}, {"nucleus": "⁸⁹Y", "count": 6, "place_Å": "0.00 -5.30 0.00", "from_the_nearest_atom_with_the_most_spin_Å": 5.3, "neighbours": "6 O at 2.28 to 2.29 Å", "spin_on_each_atom": {"HSE06": 0.001, "DD-PBE0": 0.001, "r²SCAN": 0.001, "PBEsol": 0.002}, "isotropic_a_MHz": {"HSE06": -1.78, "DD-PBE0": -1.72, "r²SCAN": -2.32, "PBEsol": -3.01}, "axial_b_MHz": {"HSE06": -0.05, "DD-PBE0": -0.05, "r²SCAN": -0.06, "PBEsol": -0.06}, "principal_values_in_HSE06_MHz": [-1.89, -1.75, -1.72], "axis_of_b_in_HSE06": "0.00 0.94 0.34"}], "agreement_between_methods": {"about": "Each is against HSE06. The overlap is 1 − Σ|s − s′|/Σ(|s| + |s′|) over all atoms, and is 1 where their spins are the same. The counts and the mean are over the shells above that have a principal value of 5 MHz or more in HSE06, and the mean is of the changes' sizes, in the principal value whose axis lies nearest to that of HSE06's largest. DD-PBE0 has nearly HSE06's share of exact exchange in this host, so their agreement is little test.", "DD-PBE0": {"overlap_of_the_atoms'_spins": 1.0, "shells_with_the_same_sign_of_a": "2 of 2", "same_strongest_shell": true, "mean_change_in_the_largest_principal_value_percent": 1}, "r²SCAN": {"overlap_of_the_atoms'_spins": 0.97, "shells_with_the_same_sign_of_a": "2 of 2", "same_strongest_shell": true, "mean_change_in_the_largest_principal_value_percent": 1}, "PBEsol": {"overlap_of_the_atoms'_spins": 0.93, "shells_with_the_same_sign_of_a": "2 of 2", "same_strongest_shell": true, "mean_change_in_the_largest_principal_value_percent": 15}}, "host_crystal": {"space_group": "Ia-3", "primitive_cell_Å": ["5.3045 5.3045 5.3045", "5.3045 -5.3045 -5.3045", "-5.3045 5.3045 -5.3045"], "supercell_matrix": [[-1, 1, 0], [0, -1, 1], [1, 2, 1]], "nearest_image_Å": 15}, "run_times": ["a rough start in PBEsol or PBEsol+U, an HSE06 relaxation, and the couplings in HSE06 and then in the three other methods, in VASP (160 atoms): 4,998 s on 32 vCPUs (AMD EPYC)."]}